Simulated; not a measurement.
{"formula": "Ba4Sr3", "space_group": "I4/mmm", "property": "Bader charges", "method": {"name": "r²SCAN, with Bader's analysis of the density", "program": "our DFT code", "known_error": "In our tests on over 100 crystals, our DFT code's and VASP's mean charges of an element differed by 0.01 e in the median, and by about 0.3 e at most, in perchlorates, where our DFT code's match a calculation with all the electrons."}, "notes": ["Sites are numbered by element in the order of the structure's list, and are given only where an element's atoms differ by 0.05 e or more.", "A Bader charge is not an oxidation state: in a salt it's usually smaller, and in an alloy it also counts how the atoms share the space.", "Our own script averages the atoms' charges, and gives any maximum of the density on a bond between two like atoms of a non-metal or metalloid to those atoms."], "caution": "Some of these results are doubtful; see the notes after them.", "values": {"mean_charges_e": null}, "structure": {"cell": {"a": 4.99, "c": 35.318}, "sites": [["Ba", "4e", 0, 0, 0.2885], ["Ba", "4e", 0, 0, 0.4296], ["Sr", "2a", 0, 0, 0], ["Sr", "4e", 0, 0, 0.141]], "relaxed_in": "r²SCAN", "starting_structure": "a calculated one from the Alexandria database"}, "ground_state": {"method": "r²SCAN", "program": "our DFT code", "energy_above_hull_meV_per_atom": 0, "magnetic_order": "ferromagnetic"}, "notes_on_the_results": {"notes": ["A run for this analysis departs from the ground state's: the energy differs by over 25 meV per atom and a moment differs by 0.28 μB. So one of the two isn't converged, or they are in different states. For that reason its figures, which follow, don't count as the crystal's values.", "Bader charges, in e, as each element's mean: Ba +0.36 and Sr −0.48.", "Where an element's atoms differ, their charges by site are: Ba1 +0.26, Ba2 +0.46, Sr1 −0.44 and Sr2 −0.50.", "The atoms' regions have mean volumes, in Å³, of: Ba 56.3 and Sr 71.5.", "The remaining notes are on the crystal's structure and ground state.", "DFT often gives a metal weak moments that the real one lacks, so this one's may not be real."]}, "run_times": {"this_property": ["Our DFT code, r²SCAN single point with Bader charges (7 atoms, 200 k-points, spin-polarised): 3.4 min on 4 vCPUs (AMD EPYC)."]}}